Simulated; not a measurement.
{"material": "SrHg2", "space_group": "P6/mmm (191)", "method": "Plane-wave PAW DFT in our DFT code, on a perfect, fully ordered crystal, which may really be disordered, or stable only at another pressure or temperature. The main method, r²SCAN, relaxed it at 0 K within its space group, and searched its primitive cell for a lower electronic or magnetic state. Its Fermi surface is in r²SCAN, PBEsol, LAK (the meta-GGA of Lebeda, Aschebrock and Kümmel), HSE06 and r²SCAN with spin–orbit coupling, all from that structure and any moments, with no further search. Spin–orbit coupling is left out unless it's named. The interpolated bands were cut into sheets at a row of energies, for a thermal mean at 295 K, and Chambers's formula was summed over the electrons' semiclassical orbits on them, without magnetic breakdown. Except in any section on phonons, the scattering isn't calculated. Every state is assumed to have either the same mean free path λ or the same relaxation time, whose size then cancels from the weak-field Hall coefficient.", "definitions": "The Hall tensor R is that of E = (R B) × J, and is negative for electrons. Its mean is a third of its trace. The Hall density is 1/|eR|, from that mean, and counts the carriers only for a single round pocket. ρλ is the resistivity times an equal path, and its mean is that of the mean conductivity. The Hall mobility is the size of the mean R over the mean resistivity, so in an anisotropic metal it mixes directions. It's left out where the anisotropy is extreme, or puts it above the mobility for every choice of axes. The ballistic conductance is per area of the named plane. x lies along a, y in the plane of a and b, and z at right angles to both.", "tests": "Our tests, as shares of a Hall tensor's largest component (or of 0.5e-10 m³/C, if that is more), for assumed scattering: in the main method, finer meshes and sheets moved about 4,000 metals' tensors at 0 K by a median 0.3%, about one in 100 by over 10%, and the worst by 56%. Our own sum over the triangles stands in for the orbits where the usual sheets failed, where ρλ differs over tenfold between directions, or where the tensors at 0 and 295 K lie very far apart. In PBEsol, VASP with BoltzTraP2 repeated 131 cells of up to 8 atoms within a median 2.5% for equal paths and 5% for equal times, though a tenth were over about 20% off, and the worst 73%. The finer settings moved the mean transverse magnetoresistance at 100 T nm by a median 0.3% of itself and up to 20%, where it's over 0.001%. HSE06's k-mesh is twice as coarse as the others', and neither it nor the phonons' meshes were tested.", "lab_check": "Our Hall coefficients missed their lab check, which was fixed beforehand for equal paths. In 15 nonmagnetic compounds at room temperature, two of them silicides and none an aluminide, the main method's differed from the measured ones by a median 59%, with one sign wrong, and 5 of 14 elements' signs were wrong too. For equal times the compounds' differed by 57%, with no sign wrong. With the phonons' own scattering they differed by 39%, with no sign wrong, in the 14 that gave a value. Most of the measurements are of films or were read off figures, and three doubtful ones were left out. Other studies of three of our worst misses, which we looked for only afterwards, differ from those used by up to tenfold and lie nearer to ours, so these figures may overstate our errors up to twofold.", "series": ["The Hg–Sr system: Hall coefficients", "Crystals in P6/mmm with 2 Hg and 1 X in the primitive cell: Hall coefficients"], "doubts": ["Some of these results are doubtful; see the notes after them."], "with_the_phonons'_scattering": {"method": "The linearised Boltzmann equation was solved at 295 K, at each functional's own 0 K lattice and without spin–orbit coupling, with harmonic phonons and their couplings from density-functional perturbation theory. It leaves out thermal expansion, anharmonicity, defects and all other scattering. The mean free path is ρλ over the resistivity, averaged over three axes.", "by_method": {"RPBE": {"Hall_coefficient_1e-10_m3_C": {"field along a": 1.0, "field along c": -1.24, "mean": 0.253}, "resistivity_uohm_cm": {"along a": 39.7, "along c": 37.7, "mean": 39.0}, "mean_free_path_nm": 4.39, "Hall_mobility_cm2_V_s": 0.65, "cell_lengths_A": [5.197, 5.197, 4.086]}}, "no_result": {"r²SCAN": "Its harmonic phonons have imaginary modes, of up to 0.56i meV, beside which the scattering has no converged value.", "PBEsol": "Its harmonic phonons have imaginary modes, of up to 2.2i meV, beside which the scattering has no converged value."}, "the_resistivity's_lab_check": "This method missed its lab check. At room temperature the main method differed from the measured phonon-limited resistivities of 10 compounds by a factor of 1.6 on average (7 too low). Studies of one compound can differ by 70%. It differed from 16 less certain values, most of which include defects' resistance, by a factor of 1.9 on average (15 too low)."}, "Hall_coefficient_at_295_K_for_assumed_scattering_1e-10_m3_C": {"r²SCAN": {"equal_mean_free_paths": {"field along a": -0.662, "field along c": 7.98, "mean": 2.22}, "equal_relaxation_times": {"field along a": 1.43, "field along c": 16.0, "mean": 6.28}}, "PBEsol": {"equal_mean_free_paths": {"field along a": -1.77, "field along c": 5.86, "mean": 0.77}, "equal_relaxation_times": {"field along a": 1.12, "field along c": 12.1, "mean": 4.79}}, "LAK": {"equal_mean_free_paths": {"field along a": -0.369, "field along c": 7.47, "mean": 2.24}, "equal_relaxation_times": {"field along a": 1.35, "field along c": 13.1, "mean": 5.27}}, "HSE06": {"equal_mean_free_paths": {"field along a": -0.227, "field along c": 8.39, "mean": 2.65}, "equal_relaxation_times": {"field along a": 1.5, "field along c": 15.3, "mean": 6.11}}, "r²SCAN with spin–orbit coupling": {"equal_mean_free_paths": {"field along a": -0.089, "field along c": 9.24, "mean": 3.02}, "equal_relaxation_times": {"field along a": 1.64, "field along c": 15.8, "mean": 6.38}}}, "its_mean_for_equal_paths": {"sign": "All 5 methods with a value have it positive, though they share that assumption.", "range_across_methods_1e-10_m3_C": 2.25, "as_percent_of_their_mean_size": 100.0}, "from_that_mean": {"r²SCAN": {"sign": "as of holes", "Hall_density_1e22_per_cm3": 2.81, "Hall_density_per_atom": 0.806, "Hall_mobility_for_each_nm_of_path_cm2_V_s": 1.32}, "PBEsol": {"sign": "as of holes", "Hall_density_1e22_per_cm3": 8.1, "Hall_density_per_atom": 2.32, "Hall_mobility_for_each_nm_of_path_cm2_V_s": 0.505}, "LAK": {"sign": "as of holes", "Hall_density_1e22_per_cm3": 2.78, "Hall_density_per_atom": 0.797, "Hall_mobility_for_each_nm_of_path_cm2_V_s": 1.33}, "HSE06": {"sign": "as of holes", "Hall_density_1e22_per_cm3": 2.36, "Hall_density_per_atom": 0.676, "Hall_mobility_for_each_nm_of_path_cm2_V_s": 1.58}, "r²SCAN with spin–orbit coupling": {"sign": "as of holes", "Hall_density_1e22_per_cm3": 2.07, "Hall_density_per_atom": 0.592, "Hall_mobility_for_each_nm_of_path_cm2_V_s": 1.67}}, "by_band_in_r²SCAN_for_equal_paths": {"about": "The bands near the Fermi level, upwards in energy, but for those with next to no part. Two that a screw axis sticks together on a face of the zone count as one.", "bands": [{"percent_of_the_conductivity": 2.7, "part_of_the_mean_Hall_coefficient_1e-10_m3_C": 0.918}, {"percent_of_the_conductivity": 52.3, "part_of_the_mean_Hall_coefficient_1e-10_m3_C": 3.01}, {"percent_of_the_conductivity": 43.4, "part_of_the_mean_Hall_coefficient_1e-10_m3_C": -1.0}, {"percent_of_the_conductivity": 1.6, "part_of_the_mean_Hall_coefficient_1e-10_m3_C": -0.706}]}, "magnetoresistance": {"about": "The rise of the resistivity in a field, in % and to no finer than 0.001, for equal paths. It depends only on the field times the path. A mean is over fields and currents along x, y and z. These values have no lab check.", "transverse_mean": {"r²SCAN": {"100 T nm": 1.7, "1000 T nm": 36.0}, "PBEsol": {"100 T nm": 1.8, "1000 T nm": 40.0}, "LAK": {"100 T nm": 1.7, "1000 T nm": 37.0}, "HSE06": {"100 T nm": 1.7, "1000 T nm": 35.0}, "r²SCAN with spin–orbit coupling": {"100 T nm": 1.4, "1000 T nm": 33.0}}, "longitudinal_mean": {"r²SCAN": {"100 T nm": 0.55, "1000 T nm": 10.0}, "PBEsol": {"100 T nm": 0.63, "1000 T nm": 12.0}, "LAK": {"100 T nm": 0.57, "1000 T nm": 11.0}, "HSE06": {"100 T nm": 0.55, "1000 T nm": 10.0}, "r²SCAN with spin–orbit coupling": {"100 T nm": 0.36, "1000 T nm": 9.4}}, "in_r²SCAN_at_100_T_nm": {"field along x": {"current along x": 0.71, "current along y": 1.6, "current along z": 1.4}, "field along y": {"current along x": 1.6, "current along y": 0.68, "current along z": 1.4}, "field along z": {"current along x": 2.2, "current along y": 2.2, "current along z": 0.28}}}, "Fermi_surface": {"r²SCAN": {"rho_lambda_1e-16_ohm_m2": {"along a": 16.7, "along c": 17.0, "mean": 16.8}, "mean_speed_1e5_m_s": 7.33, "ballistic_conductance_1e15_S_m2": {"(0001)": 0.38, "(10-10)": 0.437, "(11-20)": 0.425, "(10-11)": 0.466}}, "PBEsol": {"rho_lambda_1e-16_ohm_m2": {"along a": 14.8, "along c": 16.2, "mean": 15.3}, "mean_speed_1e5_m_s": 6.91, "ballistic_conductance_1e15_S_m2": {"(0001)": 0.406, "(10-10)": 0.489, "(11-20)": 0.475, "(10-11)": 0.509}}, "LAK": {"rho_lambda_1e-16_ohm_m2": {"along a": 16.6, "along c": 17.4, "mean": 16.9}, "mean_speed_1e5_m_s": 7.12, "ballistic_conductance_1e15_S_m2": {"(0001)": 0.376, "(10-10)": 0.44, "(11-20)": 0.428, "(10-11)": 0.463}}, "HSE06": {"rho_lambda_1e-16_ohm_m2": {"along a": 16.7, "along c": 17.0, "mean": 16.8}, "mean_speed_1e5_m_s": 8.39, "ballistic_conductance_1e15_S_m2": {"(0001)": 0.386, "(10-10)": 0.435, "(11-20)": 0.427, "(10-11)": 0.466}}, "r²SCAN with spin–orbit coupling": {"rho_lambda_1e-16_ohm_m2": {"along a": 18.3, "along c": 17.7, "mean": 18.1}, "mean_speed_1e5_m_s": 6.97, "ballistic_conductance_1e15_S_m2": {"(0001)": 0.367, "(10-10)": 0.401, "(11-20)": 0.392, "(10-11)": 0.436}}}, "at_0_K": {"Hall_coefficient_1e-10_m3_C": {"r²SCAN": {"equal_mean_free_paths": {"field along a": -0.042, "field along c": 8.26, "mean": 2.72}, "equal_relaxation_times": {"field along a": 1.55, "field along c": 16.5, "mean": 6.53}}}, "largest_change_of_a_component_with_finer_meshes_and_sheets_in_r²SCAN": {"equal_mean_free_paths": {"1e-10_m3_C": 0.004, "percent_of_the_largest_component": 0.1}, "equal_relaxation_times": {"1e-10_m3_C": 0.027, "percent_of_the_largest_component": 0.2}}}, "copper_calculated_likewise": {"Hall_coefficient_at_295_K_1e-10_m3_C": {"with_the_phonons'_scattering": {"r²SCAN": -0.399, "PBEsol": -0.389, "RPBE": -0.477}, "equal_mean_free_paths": {"r²SCAN": -0.357, "PBEsol": -0.358, "LAK": -0.35, "HSE06": -0.375}, "equal_relaxation_times": {"r²SCAN": -0.452, "PBEsol": -0.453, "LAK": -0.444, "HSE06": -0.472}}, "transverse_magnetoresistance_at_100_T_nm_percent": {"r²SCAN": 0.027, "PBEsol": 0.027, "LAK": 0.027, "HSE06": 0.028}}, "structure_in_r²SCAN": {"conventional_cell": {"lengths_A": [5.0328, 5.0328, 3.9187], "angles_deg": [90.0, 90.0, 120.0]}, "primitive_vectors_A": [[5.0328, 0.0, 0.0], [-2.5164, 4.3585, 0.0], [0.0, 0.0, 3.9187]], "fractional_sites": [["Sr", 0.0, 0.0, 0.0], ["Hg", 0.3333, 0.6667, 0.5], ["Hg", 0.6667, 0.3333, 0.5]]}, "notes_on_the_results": {"doubts": ["Its lattice has imaginary harmonic phonons at 295 K in r²SCAN and PBEsol, of up to 2.2i meV. Whether the real crystal keeps this structure wasn't calculated. In r²SCAN and PBEsol the program warned that its phonons hadn't converged with their meshes.", "For a field along at least one axis, the Hall coefficient's sign depends on the scattering."]}, "run_times": ["r²SCAN relaxation of the crystal, with a search for lower electronic states, in our DFT code (3 atoms): 36 s on 32 vCPUs (Intel Xeon).", "r²SCAN Fermi sheets at 295 K, with their orbits in a magnetic field, in our DFT code (3 atoms): 254 s on 16 vCPUs (AMD EPYC).", "r²SCAN Fermi sheets at 0 K, with their orbits in a magnetic field, in our DFT code, 2 runs (3 atoms): 44 to 56 s each on 16 vCPUs (Intel Xeon).", "PBEsol Fermi sheets at 295 K, with their orbits in a magnetic field, in our DFT code (3 atoms): 172 s on 16 vCPUs (AMD EPYC).", "LAK Fermi sheets at 295 K, with their orbits in a magnetic field, in our DFT code (3 atoms): 190 s on 16 vCPUs (AMD EPYC).", "HSE06 Fermi sheets at 295 K, with their orbits in a magnetic field, in our DFT code (3 atoms): 146 s on 16 vCPUs (AMD EPYC).", "r²SCAN with spin–orbit coupling Fermi sheets at 295 K, with their orbits in a magnetic field, in our DFT code (3 atoms): 149 s on 16 vCPUs (Intel Xeon).", "r²SCAN phonons and their Hall coefficient, in our DFT code (3 atoms): 602 s on 32 vCPUs (AMD EPYC 9755).", "PBEsol relaxation of the crystal, with a search for lower electronic states, in our DFT code (3 atoms): 62 s on 32 vCPUs (Intel Xeon).", "PBEsol phonons and their Hall coefficient, in our DFT code (3 atoms): 462 s on 32 vCPUs (AMD EPYC 9755).", "RPBE relaxation of the crystal, with a search for lower electronic states, in our DFT code (3 atoms): 25 s on 32 vCPUs (AMD EPYC).", "RPBE phonons and their Hall coefficient, in our DFT code (3 atoms): 462 s on 32 vCPUs (Intel Xeon)."]}